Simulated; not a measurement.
{"formula": "Nb2W3B2", "space_group": "C2/m", "property": "Bader charges", "method": {"name": "r²SCAN, with Bader's analysis of the density", "program": "our DFT code", "known_error": "In our tests on over 100 crystals, our DFT code's and VASP's mean charges of an element differed by 0.01 e in the median, and by about 0.3 e at most, in perchlorates, where our DFT code's match a calculation with all the electrons."}, "notes": ["Sites are numbered by element in the order of the structure's list, and are given only where an element's atoms differ by 0.05 e or more.", "A Bader charge is not an oxidation state: in a salt it's usually smaller, and in an alloy it also counts how the atoms share the space.", "Our own script averages the atoms' charges, and gives any maximum of the density on a bond between two like atoms of a non-metal or metalloid to those atoms.", "Electrons between the atoms, as in an electride, count as an atom's unless the density has a maximum there.", "The values leave out spin–orbit coupling."], "structure": {"cell": {"a": 9.585, "b": 3.217, "c": 6.194, "beta": 97.13}, "sites": [["Nb", "4i", 0.3703, 0, 0.6381], ["W", "2a", 0, 0, 0], ["W", "4i", 0.3182, 0, 0.1604], ["B", "4i", 0.0598, 0, 0.6254]], "relaxed_in": "r²SCAN", "starting_structure": "a calculated one from the Alexandria database"}, "values": {"mean_charges_e": {"Nb": 1.14, "W": -0.03, "B": -1.09}, "charges_of_unlike_sites_e": {"W1": 0.06, "W2": -0.08}, "mean_basin_volumes_Å3": {"Nb": 13.2, "W": 16.2, "B": 9.9}}, "ground_state": {"method": "r²SCAN", "program": "our DFT code", "energy_above_hull_meV_per_atom": 106, "magnetic_order": "none"}, "run_times": {"this_property": ["Our DFT code, r²SCAN single point with Bader charges (7 atoms, 960 k-points): 30 s on 16 vCPUs (Intel Xeon)."]}}